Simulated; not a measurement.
{"formula": "BaGa7", "space_group": "C2/m", "property": "relaxed structure and formation energy", "method": {"name": "r²SCAN", "program": "dft", "known_error": "On alloys and other crystals with few anions or none in our tests, it missed measured formation enthalpies by 0.05 eV per atom and volumes by 1.5% on average. Its competing phases and elements may have used any of our builds. Put on one zero, their energies agreed within 0.13 meV per atom in nine of ten, but about one magnetic run in fifty ended in another state."}, "notes": ["A learned potential took the relaxation's first steps, and DFT finished it. No distortion of lower symmetry was looked for, except any that an order of spins or orbitals brings, so the crystal may be unstable against one.", "The hull is built from a list of measured and predicted phases of these elements, in the same method. Most of those were relaxed by a learned potential and then loosely by DFT, which in a few left the potential's cell as it was.", "The states at the Fermi level are averaged over about 0.1 eV.", "A label such as Ga1 counts that element's sites, in the structure's order.", "The formation energy is relative to bcc Ba and α-Ga.", "Our list of phases has no other structure of this formula, so none was compared."], "caution": "Some of these results are doubtful; see the notes after them.", "values": {"formation_energy_eV_per_atom": -0.211, "energy_above_hull_meV_per_atom": 107, "cohesive_energy_eV_per_atom": 2.95, "band_gap_eV": 0.0, "states_at_fermi_level_per_eV_per_atom": 0.25, "unenhanced_sommerfeld_coefficient_mJ_per_K2_per_mol_of_atoms": 0.59, "density_g_per_cm3": 5.97, "volume_Å3_per_atom": 21.74, "magnetic_order": "none", "dimensions_of_bonding": 3, "is_polar": false, "nearest_neighbours_Å": {"Ga–Ga": 2.43, "Ba–Ga": 3.49}, "neighbours": {"Ba": "18 Ga at 3.49 to 3.87 Å", "Ga1": "10 Ga (2 at 2.43, 4 at 2.99 and 4 at 3.22 Å, the nearest two 180° apart) and 2 Ba at 3.49 Å", "Ga2": "7 Ga (3 at 2.43 to 2.55 and 4 at 2.87 to 3.17 Å) and 2 Ba at 3.58 and 3.59 Å", "Ga3": "10 Ga at 2.53 to 3.66 Å and 3 Ba (1 at 3.51, 1 at 3.70 and 1 at 3.87 Å)"}, "lowest_mixture_of_other_formulas": [{"formula": "BaGa4", "space_group": "I4/mmm", "share_of_atoms": 0.625, "formation_energy_eV_per_atom": -0.509, "structure_is_from": "the Materials Project"}, {"formula": "Ga", "share_of_atoms": 0.375}], "energy_above_that_mixture_meV_per_atom": 107}, "structure": {"cell": {"a": 10.832, "b": 6.975, "c": 5.029, "beta": 113.71}, "sites": [["Ba", "2a", 0, 0, 0], ["Ga", "2b", 0, 0.5, 0], ["Ga", "4i", 0.2576, 0, 0.7258], ["Ga", "8j", 0.1322, 0.3186, 0.6428]], "relaxed_in": "r²SCAN", "before_relaxation": {"source": "a calculated one from the Alexandria database", "space_group": "C2/m", "cell": {"a": 10.945, "b": 7.256, "c": 4.92, "beta": 112.71}, "sites": [["Ba", "2a", 0, 0, 0], ["Ga", "2b", 0, 0.5, 0], ["Ga", "4i", 0.2545, 0, 0.728], ["Ga", "8j", 0.1344, 0.3191, 0.6449]]}}, "notes_on_the_results": {"notes": ["In a separate calculation of its elastic constants at 0 K, a strain lowered the structure's energy, so it came out mechanically unstable. These values are for it undistorted.", "No moments survive from a start with parallel spins."]}, "run_times": {"relaxation_and_ground_state": ["The learned potential PET-MAD, first guess at the structure, which DFT may not use (8 atoms): 12 s on 4 vCPUs (Intel Xeon).", "r²SCAN single point, 3 runs (8 atoms): from 13 s (60 k-points, spin-polarised) to 17 s (189 k-points, spin-polarised, light settings) on 4 vCPUs, summing to 43 s.", "r²SCAN single point (8 atoms, 576 k-points): 10 s on 16 vCPUs (AMD EPYC).", "r²SCAN relaxation, 2 runs (8 atoms): 14 s (252 k-points, 7 steps) and 21 s (576 k-points, 5 steps) on 16 vCPUs (AMD EPYC).", "r²SCAN single point with band energies (8 atoms, 256 k-points, bands at 366 k-points): 11 s on 16 vCPUs (AMD EPYC).", "Together these used 19 vCPU-minutes."]}}